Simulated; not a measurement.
{"series": "β-Hydride elimination from X in GeX2, in the gas", "what_changes": "the ligand X", "about": "These values are gathered from the members' own records, and the series may have further members that aren't given here. A pair of members is compared in the methods that have both. The methods disagree on it if two put it in opposite orders, each by more than any stated margin, and it's otherwise too close to tell if one is within that margin. Signs are counted likewise. A percentage is null where the mean size is within the margin. Agreement between methods doesn't show that they're right.", "quantities": [{"quantity": "the reaction's enthalpy at 298 K, in kJ/mol", "methods_and_checks": ["Single points, in Gaussian bases, on PBE0-D3(BJ) structures, with shared vibrational and spin–orbit terms. CCSD(T) is in a triple-zeta basis, with MP2's correction to quadruple zeta. A member may never have been made. The check that follows covers only the members that are marked as within it. On 16 measured enthalpies of reductive elimination (of H2, CH4, SiH4 or a halogen, mostly from groups 13 and 14), ωB97M-V is off by a mean of 11 kJ/mol (3.7%), and passes the marks that were set beforehand."], "members": [{"member": "GeEt2 (X = Et)", "ωB97M-V": 116.4, "PBE0-D3(BJ)": 131.1, "r²SCAN-D4": 123.8, "ωB97M(2)": 119.6, "CCSD(T)": 114.9}, {"member": "Ge(NMe2)2 (X = NMe2, dimethylamido)", "ωB97M-V": 137.2, "PBE0-D3(BJ)": 147.5, "r²SCAN-D4": 143.8, "ωB97M(2)": 140.1, "CCSD(T)": 134.4}, {"member": "Ge(NEtMe)2 (X = NEtMe, ethylmethylamido)", "ωB97M-V": 120.4, "PBE0-D3(BJ)": 127.8, "r²SCAN-D4": 123.5, "ωB97M(2)": 124.1, "CCSD(T)": 120.6}, {"member": "Ge(NEt2)2 (X = NEt2, diethylamido)", "ωB97M-V": 112.0, "PBE0-D3(BJ)": 119.5, "r²SCAN-D4": 114.7, "ωB97M(2)": 115.1, "CCSD(T)": 112.5}, {"member": "Ge(OMe)2 (X = OMe, methoxo)", "ωB97M-V": 191.2, "PBE0-D3(BJ)": 198.5, "r²SCAN-D4": 202.2, "ωB97M(2)": 193.8, "CCSD(T)": 189.0}, {"member": "Ge(OEt)2 (X = OEt, ethoxo)", "ωB97M-V": 168.3, "PBE0-D3(BJ)": 172.3, "r²SCAN-D4": 174.8, "ωB97M(2)": 172.3, "CCSD(T)": 170.1}, {"member": "Ge(OiPr)2 (X = OiPr, isopropoxo)", "ωB97M-V": 155.0, "PBE0-D3(BJ)": 156.8, "r²SCAN-D4": 159.1, "ωB97M(2)": 160.4, "CCSD(T)": 159.3}], "agreement": {"margin": 4.0, "all methods": {"on_each_member's_sign": {"agree": 7, "disagree": 0}, "on_each_pair's_order": {"agree": 19, "disagree": 0, "too_close_to_tell": 2}}, "PBE0-D3(BJ) against ωB97M-V": {"on_each_member's_sign": {"agree": 7, "disagree": 0}, "on_each_pair's_order": {"agree": 20, "disagree": 0, "too_close_to_tell": 1}, "mean_difference": 7.57, "mean_absolute_difference_as_percent_of_the_mean_size": 5.3, "mean_absolute_difference_in_changes_between_members_as_percent_of_their_mean_size": 13.7}, "r²SCAN-D4 against ωB97M-V": {"on_each_member's_sign": {"agree": 7, "disagree": 0}, "on_each_pair's_order": {"agree": 20, "disagree": 0, "too_close_to_tell": 1}, "mean_difference": 5.91, "mean_absolute_difference_as_percent_of_the_mean_size": 4.1, "mean_absolute_difference_in_changes_between_members_as_percent_of_their_mean_size": 9.6}, "ωB97M(2) against ωB97M-V": {"on_each_member's_sign": {"agree": 7, "disagree": 0}, "on_each_pair's_order": {"agree": 20, "disagree": 0, "too_close_to_tell": 1}, "mean_difference": 3.56, "mean_absolute_difference_as_percent_of_the_mean_size": 2.5, "mean_absolute_difference_in_changes_between_members_as_percent_of_their_mean_size": 3.0}, "CCSD(T) against ωB97M-V": {"on_each_member's_sign": {"agree": 7, "disagree": 0}, "on_each_pair's_order": {"agree": 19, "disagree": 0, "too_close_to_tell": 2}, "mean_difference": 0.0429, "mean_absolute_difference_as_percent_of_the_mean_size": 1.3, "mean_absolute_difference_in_changes_between_members_as_percent_of_their_mean_size": 8.3}}}, {"quantity": "the saddle point's enthalpy over the separate reactants at 298 K, in kJ/mol", "methods_and_checks": ["Single points, in Gaussian bases, on PBE0-D3(BJ) structures, with shared vibrational and spin–orbit terms. CCSD(T) is in a triple-zeta basis, with MP2's correction to quadruple zeta. A member may never have been made. The check that follows covers only the members that are marked as within it. A check on 9 measured activation energies (of β-hydride elimination from alkyls of B, Al and Ga, and of the decay of SiH4, Si2H6 and GeH4) missed its marks, as only 5 gave a saddle in PBE0. With ωB97M-V added for such saddles, 9 of the same cases give one, and ωB97M-V is off by a mean of 10 kJ/mol (6.3%), and most on Si2H6, whose saddle lies under its products. Its changes between like molecules are 83% off, and too few are clear for a verdict."], "members": [{"member": "GeEt2 (X = Et)", "note": "In enthalpy the saddle lies below the separate products, so parting those takes more than this barrier.", "ωB97M-V": 73.8, "PBE0-D3(BJ)": 63.7, "r²SCAN-D4": 48.3, "ωB97M(2)": 71.2, "CCSD(T)": 67.6}, {"member": "Ge(NMe2)2 (X = NMe2, dimethylamido)", "ωB97M-V": 156.7, "PBE0-D3(BJ)": 150.3, "r²SCAN-D4": 141.5, "ωB97M(2)": 159.4, "CCSD(T)": 155.5}, {"member": "Ge(NEtMe)2 (X = NEtMe, ethylmethylamido)", "ωB97M-V": 152.4, "PBE0-D3(BJ)": 143.4, "r²SCAN-D4": 133.2, "ωB97M(2)": 156.0, "CCSD(T)": 153.2}, {"member": "Ge(NEt2)2 (X = NEt2, diethylamido)", "ωB97M-V": 134.9, "PBE0-D3(BJ)": 127.8, "r²SCAN-D4": 117.0, "ωB97M(2)": 137.6, "CCSD(T)": 135.7}, {"member": "Ge(OMe)2 (X = OMe, methoxo)", "note": "In enthalpy the saddle lies below the separate products, so parting those takes more than this barrier.", "ωB97M-V": 168.7, "PBE0-D3(BJ)": 170.7, "r²SCAN-D4": 167.6, "ωB97M(2)": 172.4, "CCSD(T)": 169.9}, {"member": "Ge(OEt)2 (X = OEt, ethoxo)", "note": "PBE0-D3(BJ) gave no saddle here that could be followed down to both sides, so for this barrier the structures and vibrations of the saddle and the reactants are ωB97M-V's. In enthalpy the saddle lies below the separate products, so parting those takes more than this barrier.", "ωB97M-V": 145.6, "PBE0-D3(BJ)": 136.2, "r²SCAN-D4": 129.5, "ωB97M(2)": 150.5, "CCSD(T)": 149.6}, {"member": "Ge(OiPr)2 (X = OiPr, isopropoxo)", "note": "In enthalpy the saddle lies below the separate products, so parting those takes more than this barrier.", "ωB97M-V": 130.4, "PBE0-D3(BJ)": 120.2, "r²SCAN-D4": 112.6, "ωB97M(2)": 135.5, "CCSD(T)": 135.3}], "agreement": {"margin": 4.0, "all methods": {"on_each_member's_sign": {"agree": 7, "disagree": 0}, "on_each_pair's_order": {"agree": 18, "disagree": 0, "too_close_to_tell": 3}}, "PBE0-D3(BJ) against ωB97M-V": {"on_each_member's_sign": {"agree": 7, "disagree": 0}, "on_each_pair's_order": {"agree": 21, "disagree": 0}, "mean_difference": -7.17, "mean_absolute_difference_as_percent_of_the_mean_size": 5.6, "mean_absolute_difference_in_changes_between_members_as_percent_of_their_mean_size": 13.0}, "r²SCAN-D4 against ωB97M-V": {"on_each_member's_sign": {"agree": 7, "disagree": 0}, "on_each_pair's_order": {"agree": 20, "disagree": 0, "too_close_to_tell": 1}, "mean_difference": -16.1, "mean_absolute_difference_as_percent_of_the_mean_size": 11.7, "mean_absolute_difference_in_changes_between_members_as_percent_of_their_mean_size": 23.4}, "ωB97M(2) against ωB97M-V": {"on_each_member's_sign": {"agree": 7, "disagree": 0}, "on_each_pair's_order": {"agree": 19, "disagree": 0, "too_close_to_tell": 2}, "mean_difference": 2.87, "mean_absolute_difference_as_percent_of_the_mean_size": 2.6, "mean_absolute_difference_in_changes_between_members_as_percent_of_their_mean_size": 8.0}, "CCSD(T) against ωB97M-V": {"on_each_member's_sign": {"agree": 7, "disagree": 0}, "on_each_pair's_order": {"agree": 18, "disagree": 0, "too_close_to_tell": 3}, "mean_difference": 0.614, "mean_absolute_difference_as_percent_of_the_mean_size": 2.0, "mean_absolute_difference_in_changes_between_members_as_percent_of_their_mean_size": 12.4}}}]}